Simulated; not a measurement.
{"formula": "C6H13ClN2", "space_group": "Cmc2_1", "property": "relaxed structure and formation energy", "method": {"name": "r²SCAN+rVV10", "program": "dft", "known_error": "On molecular and organic crystals with hydrogen in our tests, none with a Hubbard U, it put 14 formation energies 0.1 eV per atom below their measured enthalpies, and made volumes 5% too small, on average. Its competing phases and elements may have used any of our builds. Put on one zero, their energies agreed within 0.13 meV per atom in nine of ten, but about one magnetic run in fifty ended in another state."}, "notes": ["The hull is built from a list of measured and predicted phases of these elements, in the same method. Most of those were relaxed by a learned potential and then loosely by DFT, which in a few left the potential's cell as it was.", "The formation energy leaves out zero-point energy, which matters with so much hydrogen, and in our tests those of compounds rich in N–H bonds lay 0.06 to 0.19 eV per atom below their measured enthalpies.", "The cohesive energy is relative to free atoms, and not to free molecules.", "An organic compound can lie far above the hull and still keep, since its bonds change only over high barriers.", "The groups are judged by their atoms' distances, and leave out bonds to metals.", "A label such as C1 counts that element's sites, in the structure's order.", "The formation energy is relative to graphite, H₂ molecules, N₂ molecules and Cl₂ molecules.", "Our list of phases has no other structure of this formula, so none was compared.", "In a crystal of molecules, the gap in r²SCAN+rVV10 was typically 35 to 45% narrower than by G₀W₀ in our tests."], "structure": {"cell": {"a": 7.064, "b": 10.1, "c": 9.806}, "sites": [["C", "4a", 0, 0.0377, 0], ["C", "4a", 0, 0.1675, 0.0832], ["C", "8b", 0.1682, 0.1409, 0.8168], ["C", "8b", 0.174, 0.2724, 0.897], ["H", "4a", 0, 0.3716, 0.0341], ["H", "8b", 0.1265, 0.0189, 0.5252], ["H", "8b", 0.1267, 0.1765, 0.1456], ["H", "8b", 0.172, 0.3591, 0.8307], ["H", "8b", 0.1627, 0.1607, 0.7075], ["H", "8b", 0.205, 0.2242, 0.4659], ["H", "8b", 0.2053, 0.4172, 0.3387], ["N", "4a", 0, 0.0634, 0.8527], ["N", "4a", 0, 0.2793, 0.9837], ["Cl", "4a", 0, 0.4392, 0.5964]], "relaxed_in": "r²SCAN+rVV10", "before_relaxation": {"source": "a measured one from the Crystallography Open Database", "space_group": "Cmc2_1", "cell": {"a": 7.368, "b": 10.076, "c": 10.227}, "sites": [["C", "4a", 0, 0.0393, 0], ["C", "4a", 0, 0.1701, 0.0739], ["C", "8b", 0.1616, 0.1355, 0.8227], ["C", "8b", 0.1657, 0.2686, 0.8918], ["H", "4a", 0, 0.347, 0.0111], ["H", "8b", 0.092, 0.022, 0.5261], ["H", "8b", 0.103, 0.185, 0.1311], ["H", "8b", 0.153, 0.334, 0.8321], ["H", "8b", 0.172, 0.158, 0.7281], ["H", "8b", 0.229, 0.231, 0.4521], ["H", "8b", 0.23, 0.405, 0.3381], ["N", "4a", 0, 0.0589, 0.8584], ["N", "4a", 0, 0.279, 0.975], ["Cl", "4a", 0, 0.4445, 0.5953]]}}, "values": {"formation_energy_eV_per_atom": -0.19, "energy_above_hull_meV_per_atom": 156, "cohesive_energy_eV_per_atom": 4.17, "band_gap_eV": 5.15, "gap_is_direct": true, "least_direct_gap_eV": 5.15, "density_g_per_cm3": 1.41, "volume_Å3_per_atom": 7.95, "magnetic_order": "none", "covalent_groups_of_non_metals_per_formula_unit": {"C6H13N2": 1}, "dimensions_of_bonding": 0, "is_polar": true, "nearest_neighbours_Å": {"H–N": 1.06, "C–H": 1.09, "C–N": 1.47, "H–Cl": 2.01}, "neighbours": {"C1, C2, C3 and C4": "2 H at 1.09 Å (109 to 111° apart), 1 N at 1.47 to 1.50 Å and 1 C at 1.54 Å (N–C–C 107 to 112°)", "H1": "1 N at 1.06 Å, facing 1 Cl at 2.01 Å (N–H···Cl 170°)", "H2, H3, H4, H5, H6 and H7": "1 C at 1.09 Å", "N1": "3 C at 1.47 Å", "N2": "1 H at 1.06 Å and 3 C (1 at 1.49 and 2 at 1.50 Å)", "Cl": "1 H at 2.01 Å"}, "lowest_mixture_of_other_formulas": [{"formula": "CH4", "space_group": "I-43m", "share_of_atoms": 0.341, "formation_energy_eV_per_atom": -0.258, "structure_is_from": "the Materials Project"}, {"formula": "NH4Cl", "space_group": "P-43m", "share_of_atoms": 0.273, "formation_energy_eV_per_atom": -0.706, "structure_is_from": "the Materials Project"}, {"formula": "C", "share_of_atoms": 0.204}, {"formula": "NH3", "space_group": "P2_13", "share_of_atoms": 0.182, "formation_energy_eV_per_atom": -0.365, "structure_is_from": "the Materials Project"}], "energy_above_that_mixture_meV_per_atom": 156}, "measured": ["Measured at 295 K: a = 7.368 Å, b = 10.076 Å and c = 10.227 Å (Szafrański, Journal of Materials Chemistry C, 2013; COD 7233562). The relaxed volume is 7.8% smaller. In the measured cell, the relaxed fractional coordinates put every atom but H within 0.11 Å of its measured place, and every H within 0.34 Å. A measured place of H is often rough, above all where it was found with X-rays, which hardly see H and put it too near the atom that it is bonded to.", "Measured: volume 8.63 Å³/atom (295 K, diffraction).", "Measured: volume 8.37 Å³/atom (120 K, diffraction)."], "notes_on_the_results": {"notes": ["DFT reaches this structure both by itself and after a learned potential has taken the relaxation's first steps. No distortion of lower symmetry was looked for, except any that an order of spins or orbitals brings, so the crystal may be unstable against one.", "Its volume ends 8% smaller than in the measured structure from which it began. The calculation leaves out thermal and zero-point expansion.", "The strongest bonds, judged by their lengths, form separate C₆H₁₃N₂ groups and single Cl atoms, and the shortest contact between those is H–Cl at 2.01 Å. Between atoms other than H it is N–Cl at 3.05 Å.", "The relaxed crystal is itself among the listed phases, and the Materials Project or the COD lists a sample in its space group.", "No moments survive from a start with parallel spins.", "The band gap is direct, at a point near k = (0, 0.44, 0). Here k is in the reciprocal axes of the conventional cell."]}, "run_times": {"relaxation_and_ground_state": ["The learned potential PET-MAD, first guess at the structure, which DFT may not use (44 atoms): 22 s on 4 vCPUs (Intel Xeon).", "r²SCAN+rVV10 single point, 2 runs (44 atoms, 32 k-points, spin-polarised): 8 to 10 s each on 16 vCPUs (AMD EPYC).", "r²SCAN+rVV10 relaxation, 5 runs (44 atoms): from 7 s (32 k-points, 2 steps) to 17 s (32 k-points, 10 steps) on 16 vCPUs (AMD EPYC), summing to 57 s.", "r²SCAN+rVV10 single point with band energies, 3 runs (44 atoms, 32 k-points): from 7 s (bands at 9 k-points) to 16 s (bands at 55 k-points) on 16 vCPUs (AMD EPYC), summing to 34 s.", "Together these used 31 vCPU-minutes."]}}